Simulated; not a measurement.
{"formula": "Ba2Pd6GaSb", "space_group": "R-3m", "property": "electric field gradients and quadrupole couplings", "method": {"name": "r²SCAN", "program": "our DFT code", "known_error": "In our tests on 74 crystals, 83 quadrupole couplings of various elements lay typically 10% from the measured ones, and within 25% four times in five, though small ones can be far off."}, "notes": ["The gradients are for atoms at rest. Vzz is the tensor's principal value of largest size. A coupling is the size of eQVzz/h, for the isotope's tabulated quadrupole moment Q (Stone, IAEA, INDC(NDS)-0833, 2021).", "Spin–orbit coupling is left out, which can move the gradients at and beside Sb. In our tests it moved some heavy elements' by next to nothing, and Bi's in Bi₂Se₃ by over half.", "The gradient at Pd is what is left of large parts that cancel. In our repeats of gradients over 0.3 × 10²¹ V/m² that passed our other checks, our DFT code's and VASP's sizes differed by over a quarter at 3 of 36 sites of Pd and 12 of 55 of Pt."], "caution": "Some of these results are doubtful; see the notes after them.", "values": {"sites": {"Ba": {"Vzz_1e21_V_per_m2": -5.4, "asymmetry": 0.0, "isotope": "137Ba", "quadrupole_coupling_size_MHz": 30.8, "highest_NQR_line_MHz": 15.4}, "Pd": {"Vzz_1e21_V_per_m2": -10.5, "asymmetry": 0.76, "isotope": "105Pd", "quadrupole_coupling_size_MHz": 168, "highest_NQR_line_MHz": 46.2}, "Ga": {"Vzz_1e21_V_per_m2": -16.1, "asymmetry": 0.0, "isotope": "69Ga", "quadrupole_coupling_size_MHz": 66.7, "highest_NQR_line_MHz": 33.4}, "Sb": {"Vzz_1e21_V_per_m2": 5.8, "asymmetry": 0.0, "Vzz_axis": "along c", "isotope": "121Sb", "quadrupole_coupling_size_MHz": 76.1, "highest_NQR_line_MHz": 22.8}}}, "structure": {"cell": {"a": 6.884, "c": 17.133}, "sites": [["Ba", "6c", 0, 0, 0.2796], ["Pd", "18h", 0.1313, 0.8687, 0.1137], ["Ga", "3a", 0, 0, 0], ["Sb", "3b", 0, 0, 0.5]], "relaxed_in": "r²SCAN", "starting_structure": "a calculated one from the Alexandria database"}, "ground_state": {"method": "r²SCAN", "program": "our DFT code", "energy_above_hull_meV_per_atom": 64, "magnetic_order": "none"}, "notes_on_the_results": {"notes": ["By Löwdin's projections, Sb's p orbital along the axis of Vzz holds 1.24 electrons, and the two across it 1.21 each on average. These counts move charge from anions to cations, so they compare only between sites with like neighbours, and to about 0.03 electron. In our tests an imbalance of under 0.2 electron followed the gradient poorly.", "At Ba, Pd and Ga, a coarser mesh of k-points may change the gradient by up to a quarter, or by 0.04 × 10²¹ V/m² where it is small."]}, "run_times": {"this_property": ["Our DFT code, r²SCAN single point with electric field gradients, 2 runs (10 atoms): 10 s (1,024 k-points) and 24 s (12×12×12 k-mesh) on 16 vCPUs.", "Our DFT code, r²SCAN single point (10 atoms, 7×7×7 k-mesh): 22 s on 4 vCPUs (AMD EPYC).", "Together these used 11 vCPU-minutes."]}}